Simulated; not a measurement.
{"formula": "Ti3Ni2Pd2As4", "space_group": "Pm", "property": "electric field gradients and quadrupole couplings", "method": {"name": "r²SCAN", "program": "our DFT code", "known_error": "In our tests on 74 crystals, 83 quadrupole couplings of various elements lay typically 10% from the measured ones, and within 25% four times in five, though small ones can be far off."}, "notes": ["The gradients are for atoms at rest. Vzz is the tensor's principal value of largest size. A coupling is the size of eQVzz/h, for the isotope's tabulated quadrupole moment Q (Stone, IAEA, INDC(NDS)-0833, 2021). A site's number counts its element's sites in the structure's order."], "caution": "Some of these results are doubtful; see the notes after them.", "structure": {"cell": {"a": 6.33, "b": 3.744, "c": 7.242, "beta": 90.25}, "sites": [["Ti", "1a", 0, 0, 0], ["Ti", "1a", 0.4917, 0, 0.8739], ["Ti", "1b", 0.5672, 0.5, 0.4879], ["Ni", "1a", 0.4095, 0, 0.2352], ["Ni", "1b", 0.6498, 0.5, 0.1241], ["Pd", "1a", 0.8885, 0, 0.611], ["Pd", "1b", 0.1872, 0.5, 0.746], ["As", "1a", 0.2932, 0, 0.5404], ["As", "1a", 0.7879, 0, 0.2867], ["As", "1b", 0.2711, 0.5, 0.087], ["As", "1b", 0.7713, 0.5, 0.8196]], "relaxed_in": "r²SCAN", "starting_structure": "a calculated one from the Open Quantum Materials Database"}, "values": {"sites": {"Ti1": {"Vzz_1e21_V_per_m2": -2.77, "asymmetry": 0.21, "isotope": "49Ti", "quadrupole_coupling_size_MHz": 16.6, "highest_NQR_line_MHz": 3.53}, "Ti2": {"Vzz_1e21_V_per_m2": -1.21, "asymmetry": 0.21, "isotope": "49Ti", "quadrupole_coupling_size_MHz": 7.22, "highest_NQR_line_MHz": 1.54}, "Ti3": {"Vzz_1e21_V_per_m2": 2.62, "asymmetry": 0.66, "isotope": "49Ti", "quadrupole_coupling_size_MHz": 15.7, "highest_NQR_line_MHz": 3.2}, "Ni1": {"Vzz_1e21_V_per_m2": -1.78, "asymmetry": 0.86, "isotope": "61Ni", "quadrupole_coupling_size_MHz": 6.99, "highest_NQR_line_MHz": 3.9}, "Ni2": {"Vzz_1e21_V_per_m2": 2.92, "asymmetry": 0.23, "isotope": "61Ni", "quadrupole_coupling_size_MHz": 11.4, "highest_NQR_line_MHz": 5.77}, "Pd1": {"Vzz_1e21_V_per_m2": null}, "Pd2": {"Vzz_1e21_V_per_m2": null}, "As1": {"Vzz_1e21_V_per_m2": 2.92, "asymmetry": 0.78, "Vzz_axis": "at 83° to its shortest bond (to Ni)", "isotope": "75As", "quadrupole_coupling_size_MHz": 22.0, "highest_NQR_line_MHz": 12.1}, "As2": {"Vzz_1e21_V_per_m2": -11.4, "asymmetry": 0.62, "Vzz_axis": "towards a neighbouring Ti", "isotope": "75As", "quadrupole_coupling_size_MHz": 85.6, "highest_NQR_line_MHz": 45.5}, "As3": {"Vzz_1e21_V_per_m2": 9.64, "asymmetry": 0.25, "Vzz_axis": "towards a neighbouring Pd", "isotope": "75As", "quadrupole_coupling_size_MHz": 72.5, "highest_NQR_line_MHz": 36.6}, "As4": {"Vzz_1e21_V_per_m2": 5.07, "asymmetry": 0.11, "Vzz_axis": "at 23° to its shortest bond (to Ni)", "isotope": "75As", "quadrupole_coupling_size_MHz": 38.1, "highest_NQR_line_MHz": 19.1}}}, "ground_state": {"method": "r²SCAN", "program": "our DFT code", "energy_above_hull_meV_per_atom": 0, "magnetic_order": "none"}, "notes_on_the_results": {"notes": ["In 10²¹ V/m², Vzz comes out as −4.04 (asymmetry 0.44) at Pd1 and +1.34 (asymmetry 0.04) at Pd2. That isn't given as a value, since it's what is left of large parts that cancel, on which our codes have disagreed.", "By Löwdin's projections, As2's p orbital along the axis of Vzz holds 1.36 electrons, and the two across it 1.25 each on average; As3's p orbital along the axis of Vzz holds 1.24 electrons, and the two across it 1.34 each on average; As4's p orbital along the axis of Vzz holds 1.30 electrons, and the two across it 1.33 each on average. These counts move charge from anions to cations, so they compare only between sites with like neighbours, and to about 0.03 electron. In our tests an imbalance of under 0.2 electron followed the gradient poorly.", "The gradient at Ni1 and Ni2 is less sure than the known error says. In our repeats of gradients over 0.3 × 10²¹ V/m² that passed our other checks, our DFT code's and VASP's sizes differed by over a quarter at 17 of 48 sites of Ni and 12 of 44 of Ir, against 4% of all others.", "At Ti1, Ti2, Ti3, Ni1 and Ni2, a coarser mesh of k-points may change the gradient by up to a quarter, or by 0.04 × 10²¹ V/m² where it is small.", "Where the asymmetry is near 1, Vzz's sign and axis say little."]}, "run_times": {"this_property": ["Our DFT code, r²SCAN single point with electric field gradients, 2 runs (11 atoms): 26 s (512 k-points) and 39 s (1,080 k-points) on 16 vCPUs (AMD EPYC).", "Our DFT code, r²SCAN single point (11 atoms, 512 k-points): 43 s on 16 vCPUs (Intel Xeon).", "Together these used 29 vCPU-minutes."]}}